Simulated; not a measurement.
{"formula": "TlAgInCl6", "space_group": "C2", "property": "orbital make-up of the electronic states", "method": {"name": "r²SCAN+rVV10, with Löwdin's projections of the states", "program": "our DFT code", "known_error": "In our tests on 61 crystals, our DFT code and VASP agreed within 0.05 eV on a centre and 1 point on a share nine times in ten, but another choice of orbitals often changes a share by 10 to 60% of itself, and typically moves a centre by 0.1 eV, or by 0.3 for an early metal's d and 0.7 for a metal's p."}, "notes": ["Our DFT code projects the states on free atoms' orbitals, made orthogonal by Löwdin's method, and our own script averages over energy, so counts and shares are approximate.", "A shell's centre is the mean energy of the middle 80% of its filled states, over all its element's atoms, and its marks are the means around their 10% and 90% points. Its count includes its share of the bonds, so a formally empty shell has one too.", "Energies are from the valence-band top, and states are counted down to −12 eV, or −17 for Tl 6s, Tl 6p, In 5s, In 5p and Cl 3p. A shell may have gaps between its marks, so its centre is a mean and needn't be a level. Weight in a distant band can pull a mark far out, and the centre too.", "The shares of the highest filled and the lowest empty state are means over any states that are degenerate with them. Those within 0.3 eV can differ, since a flatter band nearby can outweigh that state.", "The rest of the states lies in shells that aren't named, such as most elements' outer s, or in no orbital, as between the atoms. Most metals' empty p shells aren't projected on, so their neighbours' counts and shares take in part of that weight.", "These states are calculated without spin–orbit coupling, which would split In 5p and Tl 6p.", "The remaining notes are on the crystal's structure and ground state.", "Without a U, the gap in r²SCAN+rVV10 of a compound with moments on an open d shell can be several times too narrow.", "r²SCAN+rVV10 can choose the wrong magnetic order, or give one to a crystal that really has none."], "values": {"filled_shells": {"Tl 6s": {"electrons_per_atom": 1.9, "centre_eV": -2.96, "lower_mark_eV": -5.0, "upper_mark_eV": -0.3}, "Tl 6p": {"electrons_per_atom": 0.7, "centre_eV": null, "lower_mark_eV": null, "upper_mark_eV": -1.4}, "Ag 4d": {"electrons_per_atom": 9.5, "centre_eV": -3.15, "lower_mark_eV": -4.6, "upper_mark_eV": -1.1}, "In 5s": {"electrons_per_atom": 0.8, "centre_eV": -6.83, "lower_mark_eV": -15.1, "upper_mark_eV": -4.2}, "In 5p": {"electrons_per_atom": 1.4, "centre_eV": null, "lower_mark_eV": null, "upper_mark_eV": -2.4}, "Cl 3p": {"electrons_per_atom": 5.4, "centre_eV": -2.29, "lower_mark_eV": -4.4, "upper_mark_eV": -0.9}}, "shares_within_0.3_eV_of_the_valence_band_top_percent": {"Cl 3p": 64, "Ag 4d": 19, "Tl 6s": 14, "Tl 6p": 1, "the rest": 2}, "shares_within_0.3_eV_of_the_conduction_band_bottom_percent": {"Cl 3p": 59, "Ag 4d": 34, "Tl 6s": 4, "Tl 6p": 1, "the rest": 2}, "shares_of_the_highest_filled_state_percent": {"Cl 3p": 64, "Tl 6s": 17, "Ag 4d": 17, "the rest": 1}, "shares_of_the_lowest_empty_state_percent": {"Cl 3p": 57, "Ag 4d": 34, "Tl 6s": 4, "In 5p": 1, "Tl 6p": 1, "the rest": 2}}, "structure": {"cell": {"a": 6.931, "b": 11.058, "c": 6.703, "beta": 94.32}, "sites": [["Tl", "2a", 0, 0, 0], ["Ag", "2b", 0, 0.6783, 0.5], ["In", "2b", 0, 0.3343, 0.5], ["Cl", "4c", 0.1274, 0.5131, 0.72], ["Cl", "4c", 0.1722, 0.1978, 0.7428], ["Cl", "4c", 0.196, 0.8332, 0.6957]], "relaxed_in": "r²SCAN+rVV10", "starting_structure": "a calculated one from the Alexandria database"}, "ground_state": {"method": "r²SCAN+rVV10", "program": "our DFT code", "energy_above_hull_meV_per_atom": 59, "magnetic_order": "antiferromagnetic"}, "notes_on_the_results": {"notes": ["Part of Tl 6p lies far down, among the s bands, which pull its lower mark down to −15.0 eV, and can pull its centre too, which comes out at −5.20 eV, so neither is given as a value.", "Part of In 5p lies far down, among the s bands, which pull its lower mark down to −14.8 eV, and can pull its centre too, which comes out at −7.79 eV, so neither is given as a value."]}, "run_times": {"this_property": ["Our DFT code, r²SCAN+rVV10 single point with density of states (18 atoms, 75 k-points, 500-point k-mesh for the density of states, spin-polarised): 3.2 min on 16 vCPUs (Intel Xeon)."]}}